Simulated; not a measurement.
{"formula": "Li9NS3", "space_group": "Pm-3m", "property": "orbital make-up of the electronic states", "method": {"name": "r²SCAN, with Löwdin's projections of the states", "program": "our DFT code", "known_error": "In our tests on 61 crystals, our DFT code and VASP agreed within 0.05 eV on a centre and 1 point on a share nine times in ten, but another choice of orbitals often changes a share by 10 to 60% of itself, and typically moves a centre by 0.1 eV, or by 0.3 for an early metal's d and 0.7 for a metal's p."}, "notes": ["Our DFT code projects the states on free atoms' orbitals, made orthogonal by Löwdin's method, and our own script averages over energy, so counts and shares are approximate.", "A shell's centre is the mean energy of the middle 80% of its filled states, over all its element's atoms, and its marks are the means around their 10% and 90% points. Its count includes its share of the bonds, so a formally empty shell has one too.", "What a shell has below the lowest energy that is counted, as in the 2s bands of N, O and F, is left out, so its count can be short.", "Energies are from the valence-band top, and states are counted down to −12 eV. A shell may have gaps between its marks, so its centre is a mean and needn't be a level. Weight in a distant band can pull a mark far out, and the centre too.", "The shares of the highest filled and the lowest empty state are means over any states that are degenerate with them. Those within 0.3 eV can differ, since a flatter band nearby can outweigh that state.", "The remaining notes are on the crystal's structure and ground state.", "The gap in r²SCAN is typically 20 to 30% too narrow, by our tests."], "caution": "Some of these results are doubtful; see the notes after them.", "values": {"filled_shells": {"N 2p": {"electrons_per_atom": 5.0, "centre_eV": -0.28, "lower_mark_eV": -0.8, "upper_mark_eV": -0.1}, "S 3p": {"electrons_per_atom": 5.4, "centre_eV": -2.41, "lower_mark_eV": -3.5, "upper_mark_eV": -1.4}}, "shares_within_0.3_eV_of_the_valence_band_top_percent": {"N 2p": 77, "S 3p": 12, "the rest": 10}, "shares_within_0.3_eV_of_the_conduction_band_bottom_percent": {"N 2p": 1, "S 3p": 1, "the rest": 98}, "shares_of_the_highest_filled_state_percent": {"N 2p": 72, "S 3p": 21, "the rest": 7}, "shares_of_the_lowest_empty_state_percent": {"the rest": 100}}, "structure": {"cell": {"a": 5.484}, "sites": [["Li", "1a", 0, 0, 0], ["Li", "8g", 0.2835, 0.2835, 0.2835], ["N", "1b", 0.5, 0.5, 0.5], ["S", "3d", 0.5, 0, 0]], "relaxed_in": "r²SCAN", "starting_structure": "a calculated one from the Materials Project"}, "ground_state": {"method": "r²SCAN", "program": "our DFT code", "energy_above_hull_meV_per_atom": 6, "magnetic_order": "none"}, "notes_on_the_results": {"notes": ["The rest of the states lies in shells that aren't named, such as most elements' outer s, or in no orbital, as between the atoms. At the conduction-band bottom it is so large that the named shells are a poor description. Most metals' empty p shells aren't projected on, so their neighbours' counts and shares take in part of that weight."]}, "run_times": {"this_property": ["Our DFT code, r²SCAN single point with density of states (13 atoms, 5×5×5 k-mesh, 10×10×10 k-mesh for the density of states): 5 s on 16 vCPUs (AMD EPYC)."]}}